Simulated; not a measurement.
{"formula": "RbGaAs", "space_group": "C2/m", "property": "orbital make-up of the electronic states", "method": {"name": "r²SCAN+rVV10, with Löwdin's projections of the states", "program": "our DFT code", "known_error": "In our tests on 61 crystals, our DFT code and VASP agreed within 0.05 eV on a centre and 1 point on a share nine times in ten, but another choice of orbitals often changes a share by 10 to 60% of itself, and typically moves a centre by 0.1 eV, or by 0.3 for an early metal's d and 0.7 for a metal's p."}, "notes": ["Our DFT code projects the states on free atoms' orbitals, made orthogonal by Löwdin's method, and our own script averages over energy, so counts and shares are approximate.", "A shell's centre is the mean energy of the middle 80% of its filled states, over all its element's atoms, and its marks are the means around their 10% and 90% points. Its count includes its share of the bonds, so a formally empty shell has one too.", "Energies are from the valence-band top, and states are counted down to −17 eV. A shell may have gaps between its marks, so its centre is a mean and needn't be a level. Weight in a distant band can pull a mark far out, and the centre too.", "The shares of the highest filled and the lowest empty state are means over any states that are degenerate with them. Those within 0.3 eV can differ, since a flatter band nearby can outweigh that state.", "The rest of the states lies in shells that aren't named, such as most elements' outer s, or in no orbital, as between the atoms. Most metals' empty p shells aren't projected on, so their neighbours' counts and shares take in part of that weight.", "These states are calculated without spin–orbit coupling, which would split Rb 4p."], "caution": "The crystal's structure or ground state is in some doubt; see the notes after the results.", "values": {"filled_shells": {"Rb 4p": {"electrons_per_atom": 6.0, "centre_eV": -12.45, "lower_mark_eV": -12.8, "upper_mark_eV": -11.9}, "Ga 4s": {"electrons_per_atom": 1.1, "centre_eV": -6.45, "lower_mark_eV": -11.0, "upper_mark_eV": -3.5}, "Ga 4p": {"electrons_per_atom": 2.0, "centre_eV": null, "lower_mark_eV": null, "upper_mark_eV": -1.2}, "As 4s": {"electrons_per_atom": 1.6, "centre_eV": -10.46, "lower_mark_eV": -12.5, "upper_mark_eV": -6.2}, "As 4p": {"electrons_per_atom": 4.0, "centre_eV": -2.43, "lower_mark_eV": -5.8, "upper_mark_eV": -0.9}}, "shares_within_0.3_eV_of_the_valence_band_top_percent": {"As 4p": 62, "Ga 4p": 22, "Ga 4s": 7, "the rest": 8}, "shares_within_0.3_eV_of_the_conduction_band_bottom_percent": {"Ga 4p": 27, "Ga 4s": 18, "As 4p": 16, "As 4s": 15, "the rest": 25}, "shares_of_the_highest_filled_state_percent": {"As 4p": 71, "Ga 4p": 14, "Ga 4s": 8, "the rest": 6}, "shares_of_the_lowest_empty_state_percent": {"Ga 4s": 30, "As 4p": 18, "As 4s": 11, "Ga 4p": 4, "the rest": 36}}, "structure": {"cell": {"a": 10.703, "b": 4.155, "c": 7.836, "beta": 99.11}, "sites": [["Rb", "4i", 0.1188, 0, 0.333], ["Ga", "4i", 0.3837, 0, 0.0378], ["As", "4i", 0.1818, 0, 0.8083]], "relaxed_in": "r²SCAN+rVV10", "starting_structure": "a calculated one from the Alexandria database"}, "ground_state": {"method": "r²SCAN+rVV10", "program": "our DFT code", "energy_above_hull_meV_per_atom": 24, "magnetic_order": "none"}, "notes_on_the_results": {"notes": ["Part of Ga 4p lies far down, among the s bands, which pull its lower mark down to −11.3 eV, and can pull its centre too, which comes out at −3.95 eV, so neither is given as a value.", "The highest energy at which Rb 4p holds most of the states is −12.21 eV, and the next band begins 0.30 eV above that.", "The remaining notes are on the crystal's structure and ground state.", "At its size, the gap in r²SCAN+rVV10 is typically 20 to 40% too narrow, by our tests, and can be under half the real one."]}, "run_times": {"this_property": ["Our DFT code, r²SCAN+rVV10 single point with density of states (6 atoms, 256 k-points, 1,372-point k-mesh for the density of states): 15 s on 16 vCPUs (AMD EPYC)."]}}